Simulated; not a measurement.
{"formula": "Cs6Fe3Br14", "space_group": "P1", "property": "refractive index and optical absorption", "method": {"name": "r²SCAN+U+rVV10 by independent particles, moved to HSE06's gap, without excitons, local fields, phonons or spin–orbit coupling", "program": "dft", "known_error": "We have no test on magnets, and in our tests on 54 other crystals with direct gaps over 1.2 eV, it missed the refractive index measured below the gap by 3% on average."}, "notes": ["In a magnet one shift for all transitions is crude, and those within an ion's own shell, which colour many such crystals, are missing.", "HSE06 can hold up moments and open a false gap in a compound that is really a metal, as many with one d electron or a mixed valence are.", "The onsets share the error of HSE06's gap. In our tests on 44 magnetic insulators of 3d metals, HSE06 missed the measured gap, mostly an edge of absorption, by 0.7 eV on average, and was usually too wide.", "Coordinates of k are in the reciprocal axes of the conventional cell.", "The remaining notes are on the crystal's structure and ground state.", "In our tests on five chlorides and bromides, the gap in r²SCAN with a U was up to 1.5 eV too narrow.", "r²SCAN+U+rVV10 can choose the wrong magnetic order, or give one to a crystal that really has none.", "With a U, an order of the d orbitals can distort a crystal far more than it really does."], "caution": "Some of these results are doubtful; see the notes after them.", "values": {"refractive_index_at_long_wavelengths": 1.79, "electronic_permittivity": 3.22, "refractive_index_at_589_nm": 1.92, "refractive_index_at_589_nm_by_polarisation": {"at 4° from a": 1.87, "at 6° from c": 1.94, "nearly perpendicular to the ac plane": 1.94}, "birefringence_at_long_wavelengths": 0.02, "birefringence_at_589_nm": 0.073, "abbe_number": null, "onset_of_direct_absorption_at_1_per_μm_eV": 2.13, "onset_above_band_gap_eV": 0.95, "onset_of_direct_absorption_at_10_per_μm_eV": 2.98, "direct_absorption_at_589_nm_per_μm": 0.81, "efficiency_of_an_ideal_solar_cell_0.5_μm_thick_by_direct_absorption_percent": 10.0}, "structure": {"cell": {"a": 6.475, "b": 12.596, "c": 12.653, "alpha": 60.22, "beta": 89.46, "gamma": 89.6}, "sites": [["Cs", "1a", 0, 0, 0], ["Cs", "1a", 0.0015, 0.4873, 0.4099], ["Cs", "1a", 0.4468, 0.2242, 0.1362], ["Cs", "1a", 0.4508, 0.7279, 0.5372], ["Cs", "1a", 0.4705, 0.1254, 0.6299], ["Cs", "1a", 0.9975, 0.5941, 0.8937], ["Fe", "1a", 0.017, 0.0247, 0.434], ["Fe", "1a", 0.5361, 0.6916, 0.1035], ["Fe", "1a", 0.7233, 0.3595, 0.7686], ["Br", "1a", 0.1206, 0.895, 0.6494], ["Br", "1a", 0.1236, 0.9446, 0.2987], ["Br", "1a", 0.1263, 0.2376, 0.363], ["Br", "1a", 0.1711, 0.6907, 0.1029], ["Br", "1a", 0.4977, 0.4841, 0.8395], ["Br", "1a", 0.5012, 0.1648, 0.8912], ["Br", "1a", 0.5024, 0.4292, 0.5749], ["Br", "1a", 0.6386, 0.0249, 0.4282], ["Br", "1a", 0.6459, 0.7644, 0.2326], ["Br", "1a", 0.6485, 0.8228, 0.9022], ["Br", "1a", 0.6528, 0.4901, 0.1744], ["Br", "1a", 0.9423, 0.2916, 0.962], ["Br", "1a", 0.9439, 0.554, 0.6439], ["Br", "1a", 0.9516, 0.2358, 0.7004]], "relaxed_in": "r²SCAN+U+rVV10 (U = 2.5 eV on Fe)", "starting_structure": "a calculated one from the Alexandria database"}, "ground_state": {"method": "r²SCAN+U+rVV10", "program": "dft", "energy_above_hull_meV_per_atom": 52, "magnetic_order": "ferrimagnetic", "kind_of_order_is_decided_in_this_method": false}, "notes_on_the_results": {"notes": ["Every transition is moved up by 0.56 eV, which makes the least direct gap 1.77 eV, as in HSE06. The band gap in HSE06 is 1.17 eV, and without a phonon or the flip of a spin nothing is absorbed between the two.", "The transition across r²SCAN+U+rVV10's least direct gap, at the zone-boundary point k = (0, 0.5, 0), is forbidden or nearly so: its Kane energy 2|p|²/m is under 0.01 eV. The first transition at that point whose mean Kane energy is 1 eV or more lies 2.74 eV higher.", "Direct absorption that is under 1 per μm, but can still matter in a thick piece, begins at the least direct gap of 1.77 eV.", "Some polarisation reaches 1 per μm at 2.02 eV, and each has done so by 2.12 eV. But they don't all reach it at once until 2.48 eV.", "Up to 9 eV, the mean ε₂, smoothed by 0.1 eV, has peaks of 1.4 at 3.3 eV, 1.8 at 4.6 eV and 1.2 at 6.1 eV.", "Light of 589 nm lies above the direct gap, so the index there is the real part of a complex one, which we haven't tested and which can change fast with the wavelength. The mean index rises by 0.0671 from 656 to 486 nm, for an Abbe number of 13.7, which doesn't count, since the crystal absorbs at or near those wavelengths.", "Sunlight (AM1.5G) offers 41.3 mA/cm² above the band gap of 1.17 eV, of which a film 500 nm thick on a mirror, with no reflection at its front, absorbs 12.8 by direct transitions. With only the radiative loss of a perfect absorber with that gap, a film's efficiency would be 10.0%.", "The remaining notes are on the crystal's structure and ground state.", "The crystal's relaxation began in space group P3 with 23 atoms in the primitive cell, and didn't keep that symmetry.", "The magnetic order is undecided, since the lowest states are too close to rank with confidence."]}, "run_times": {"this_property": ["HSE06 single point with band energies (23 atoms, 8 k-points, bands at 4 k-points, spin-polarised): 2.4 min on 32 vCPUs (Intel Xeon).", "r²SCAN+U+rVV10 single point with independent-particle optics (23 atoms, 64 k-points, 267 bands, k·p interpolation between the k-points, spin-polarised): 5.5 min on 16 vCPUs (AMD EPYC).", "r²SCAN+U+rVV10 single point with independent-particle optics (23 atoms, 64 k-points, 1 k-point for the optics, 55 empty bands, spin-polarised): 10 min on 16 vCPUs (Intel Xeon).", "Together these used 5.5 vCPU-hours."]}}